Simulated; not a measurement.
{"formula": "Sc5Ag4Zn", "space_group": "P4/mmm", "property": "relaxed structure and formation energy", "method": {"name": "r²SCAN", "program": "dft", "known_error": "On alloys and other crystals with few anions or none in our tests, it missed measured formation enthalpies by 0.05 eV per atom and volumes by 1.5% on average. Its competing phases and elements may have used any of our builds. Put on one zero, their energies agreed within 0.13 meV per atom in nine of ten, but about one magnetic run in fifty ended in another state."}, "notes": ["A learned potential took the relaxation's first steps, and DFT finished it. No distortion of lower symmetry was looked for, except any that an order of spins or orbitals brings, so the crystal may be unstable against one.", "The hull is built from a list of measured and predicted phases of these elements, in the same method. Most of those were relaxed by a learned potential and then loosely by DFT, which in a few left the potential's cell as it was.", "In our tests the cohesive energies of 22 transition metals missed by 0.4 eV per atom on average, and a compound carries its elements' errors in proportion.", "The states at the Fermi level are averaged over about 0.1 eV.", "A label such as Sc1 counts that element's sites, in the structure's order.", "The formation energy is relative to hcp Sc (ferromagnetic in r²SCAN, unlike the real metal; the moments lower that metal by about 40 meV per Sc atom), fcc Ag and hcp Zn.", "Our list of phases has no other structure of this formula, so none was compared."], "values": {"formation_energy_eV_per_atom": -0.295, "energy_above_hull_meV_per_atom": 0, "cohesive_energy_eV_per_atom": 3.6, "band_gap_eV": 0.0, "states_at_fermi_level_per_eV_per_atom": 0.69, "unenhanced_sommerfeld_coefficient_mJ_per_K2_per_mol_of_atoms": 1.63, "density_g_per_cm3": 6.11, "volume_Å3_per_atom": 19.62, "magnetic_order": "none", "dimensions_of_bonding": 3, "is_polar": false, "nearest_neighbours_Å": {"Sc–Zn": 2.9, "Sc–Ag": 2.95}, "neighbours": {"Sc1": "8 Ag at 2.95 Å and 6 Sc (4 at 3.40 and 2 at 3.43 Å)", "Sc2": "8 Ag (4 at 2.95 and 4 at 2.96 Å) and 6 Sc (4 at 3.40, 1 at 3.43 and 1 at 3.44 Å)", "Sc3": "4 Zn at 2.90 Å, 4 Ag at 2.95 Å and 6 Sc (1 at 3.23, 4 at 3.40 and 1 at 3.44 Å)", "Ag1": "8 Sc at 2.95 Å and 6 Ag (4 at 3.40, 1 at 3.43 and 1 at 3.45 Å)", "Ag2": "8 Sc (4 at 2.95 and 4 at 2.96 Å), 1 Zn at 3.32 Å and 5 Ag (4 at 3.40 and 1 at 3.45 Å)", "Zn": "8 Sc at 2.90 Å and 2 Ag at 3.32 Å"}, "shortest_distances_of_other_pairs_Å": {"Zn–Zn": 3.4}, "lowest_mixture_of_other_formulas": [{"formula": "Sc4Ag3Zn", "space_group": "P4/mmm", "share_of_atoms": 0.8, "formation_energy_eV_per_atom": -0.303, "structure_is_from": "Alexandria"}, {"formula": "ScAg", "space_group": "Pm-3m", "share_of_atoms": 0.2, "formation_energy_eV_per_atom": -0.266, "structure_is_from": "the Materials Project"}], "energy_above_that_mixture_meV_per_atom": 0}, "structure": {"cell": {"a": 3.401, "c": 16.968}, "sites": [["Sc", "1a", 0, 0, 0], ["Sc", "2g", 0, 0, 0.2022], ["Sc", "2g", 0, 0, 0.4048], ["Ag", "2h", 0.5, 0.5, 0.1011], ["Ag", "2h", 0.5, 0.5, 0.3044], ["Zn", "1d", 0.5, 0.5, 0.5]], "relaxed_in": "r²SCAN", "before_relaxation": {"source": "a calculated one from the Open Quantum Materials Database", "space_group": "P4/mmm", "cell": {"a": 3.411, "c": 17.209}, "sites": [["Sc", "1a", 0, 0, 0], ["Sc", "2g", 0, 0, 0.2027], ["Sc", "2g", 0, 0, 0.4051], ["Ag", "2h", 0.5, 0.5, 0.1013], ["Ag", "2h", 0.5, 0.5, 0.3044], ["Zn", "1d", 0.5, 0.5, 0.5]]}}, "notes_on_the_results": {"notes": ["The relaxed crystal is itself among the listed phases, one from OQMD.", "No lower state came from starting with parallel or opposed spins."]}, "run_times": {"relaxation_and_ground_state": ["The learned potential PET-MAD, first guess at the structure, which DFT may not use (10 atoms): 11 s on 4 vCPUs (AMD EPYC).", "r²SCAN single point, 10 runs (10 atoms): from 10 s (200 k-points, light settings) to 33 s (200 k-points, spin-polarised, light settings) on 4 vCPUs (AMD EPYC), summing to 3.5 min.", "r²SCAN single point, 2 runs (20 atoms, 100 k-points, spin-polarised, light settings): 12 to 29 s each on 16 vCPUs.", "r²SCAN relaxation (10 atoms, 256 k-points, 4 steps): 12 s on 16 vCPUs (AMD EPYC).", "r²SCAN single point with band energies (10 atoms, 256 k-points, bands at 126 k-points): 11 s on 16 vCPUs (AMD EPYC).", "Together these used 32 vCPU-minutes."]}}